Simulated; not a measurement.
{"subject": "Diffusion of one W adatom on one layer of pseudomorphic Rh on Ir(111)", "series": ["Adatoms on one layer of pseudomorphic Rh on Ir(111), in which the adatom changes", "W adatoms on Ir(111), with a pseudomorphic cap beneath them, in which the cap changes"], "substrate": "The cell has Ir₄₈Rh₁₆ and one adatom, in 10.84 × 10.84 Å at 60°, and is 22.1 Å high. It was cut from the fcc crystal (a = 3.834 Å in r²SCAN+rVV10), with close-packed rows along x, and its lowest 32 atoms are held. The added element's arrangement is a chosen model, begun on the sites that continue the metal's own stacking, and wasn't compared with others, such as mixed, clustered or misfitted ones. The clean slab was relaxed in each semilocal method, also from one random shake, which found nothing lower by over 0.02 eV. No other reconstruction was tried, whatever the real face does.", "method": {"r²SCAN+rVV10": "Plane-wave PAW in the DFT code, with a cutoff of 570 eV (the middle of a smooth one), 3 × 3 k-points centred on Γ, Gaussian smearing of 0.15 eV extrapolated to zero, and a dipole correction. Sites and saddles were run without spin, unless a test of each found a lower magnetic state. Each site and saddle is converged to 0.03 eV/Å on DFT's own forces, and each saddle's DFT curvature along its path is negative or nearly zero, unless a doubt says otherwise. Forces had an SCF tolerance of 1e-6 eV an atom, which is looser than the default. Each energy had the default, and the program's search for lower electronic states.", "PBEsol": "Converged in the same way at its own lattice constant (-0.1%), with a cutoff of 420 eV. Its points began at r²SCAN+rVV10's, and it had no search of its own for other sites or paths.", "RPBE": "Converged in the same way at its own lattice constant (+1.4%), with a cutoff of 420 eV. Its points began at r²SCAN+rVV10's, and it had no search of its own for other sites or paths.", "search": "The learned potential PET-MAD-S v1.6.0 and then PET-OMAD-S v1.0.0, corrected to this case's 11 r²SCAN+rVV10 points, proposed the structures. From 6 unlike places it found 2 sites and traced 2 paths between sites, and 4 exchanges with one surface atom, of which DFT followed the lowest if it came within about 0.6 eV of the hops. Every energy here is DFT's, but which sites a saddle joins, and the stability of each point in other directions, rest on that corrected potential. An exchange that DFT didn't follow can still end far below the adatom's lowest site.", "left_out": "The energies have no zero-point or thermal part, and no spin–orbit coupling. The cell is neutral, and the surface has no defects but those named."}, "known_errors": ["No measurement on a strained, capped, alloyed or partly covered metal was compared. Against 87 measured barriers on flat faces, mostly of metals, r²SCAN+rVV10's median error is 26% (0.08 eV), more often too high than too low, which misses our mark of 20%. Between cases that share an adatom or a substrate and differ by over 0.1 eV, it has the right order in 169 of 186 pairs, with a mean error of 47% of the mean difference. The measurements have errors too, and those of different laboratories sometimes differ severalfold. On the 67 that all three have, the median errors are 25% in r²SCAN+rVV10, 26% in PBEsol and 19% in RPBE.", "Against 26 measured adsorption energies of metal atoms, nearly all on metals, r²SCAN+rVV10's median error is 26% (0.53 eV; always guessing the measured median gives 15%), and it binds too strongly in 21. That misses our mark of 10%.", "A harder search from other starts, begun on another potential, was made for 24 random cases of this sort. It changed none of 31 barriers by over 0.03 eV, and 2 more had a value in only one of the searches. Rearranged structures are only met by chance, and it met one over 0.1 eV below the usual search's lowest in 1 of those cases. In one its lowest site was 1.6 eV (20%) higher.", "In 15 random cases on flat metals, two more layers with a finer k-mesh and more vacuum changed barriers by a mean of 0.01 eV (2% of their mean size) and at most 0.03 eV, and adsorption energies by a mean of 0.04 eV (1% or less of their mean size) and at most 0.14 eV. In 1 case the larger cell gave no barrier. In one more the two cells' lowest sites were unlike structures, 2.8 eV apart.", "In 11 random cases on flat metals, a wider cell changed barriers by a mean of 0.01 eV (3% of their mean size) and at most 0.07 eV, and adsorption energies by a mean of 0.04 eV (1% of their mean size) and at most 0.11 eV. In one more the two cells' lowest sites were unlike structures, 1.1 eV apart."], "meanings": "An adsorption energy is from the clean slab and the free atom, and is negative where the atom binds. A barrier for hopping is the highest saddle on the lowest route that was found from the adatom's lowest site to a copy of it, less that site's energy. A structure counts as rearranged, and not as a site, if an atom of the slab has left its place, or if the adatom lies over 2 Å below where it would touch the slab from above (by covalent radii).", "doubts": ["Some of these results are doubtful; see the notes after them."], "energies_eV": {"barrier for hopping, in the easiest direction": {"r²SCAN+rVV10": 0.559, "PBEsol": 0.551, "RPBE": 0.523}, "adsorption energy": {"r²SCAN+rVV10": -6.334, "PBEsol": -7.134, "RPBE": -5.762}}, "agreement_between_methods": ["The barrier for hopping spans 0.036 eV among these 3 methods, or 7% of their mean size.", "The adsorption energy spans 1.372 eV among these 3 methods, or 21% of their mean size.", "They agree on the sign of each energy that more than one of them gives."], "rates_per_second": {"about": "At 25, 100, 250 and 400 °C, for crossing one copy of that saddle from the site that its barrier counts from, by transition-state theory with no tunnelling or recrossing. Every method takes r²SCAN+rVV10's prefactors, which treat the adatom alone, on a held slab, as a quantum harmonic oscillator. The prefactors haven't been checked against measurements, and an error of 0.1 eV in a barrier changes a rate 49-fold at 25 °C and 5.6-fold at 400 °C.", "hopping, in the easiest direction": {"prefactor": "2.8e12, 2.8e12, 2.8e12, 2.8e12 (from vibrations of 3.4, 3.4 and 5.8 THz at the site, and 4.3 and 5.6 THz across the saddle)", "r²SCAN+rVV10": "1.0e3, 7.9e4, 1.1e7, 1.8e8", "PBEsol": "1.4e3, 1.0e5, 1.4e7, 2.1e8", "RPBE": "4.0e3, 2.4e5, 2.6e7, 3.4e8", "fastest_over_slowest": "4.1, 3.1, 2.2, 1.9"}}, "routes_in_r²SCAN+rVV10": {"barrier for hopping, in the easiest direction": "Routes of this height span the whole plane. On the corrected potential one of them has 2 moves, of 1.6 and 1.6 Å, and advances by (-1.4, -2.4) Å."}, "sites_and_saddles_in_r²SCAN+rVV10": {"lowest site": {"place": "an hcp hollow (above an atom of the second layer)", "nearest_neighbours_A": "3 Rh at 2.28", "height_over_the_clean_slab's_outermost_atom_A": 1.64, "most_displaced_atom_of_the_slab": "Rh, by 0.16 Å", "adatom's_Bader_charge_e": 0.76, "adatom's_Hirshfeld_moment_muB": 0.0, "change_in_the_work_function_eV": -0.76, "atoms_around_the_adatom_A": "W 0.00 0.00 0.00; Rh 1.46 0.84 -1.54; Rh -1.46 0.84 -1.54; Rh 0.00 -1.69 -1.54; Rh 0.00 3.16 -1.62; Rh 2.74 -1.58 -1.62; Rh -2.74 -1.58 -1.62; Ir 0.00 0.00 -3.79"}, "saddle of the hop": {"energy_over_the_lowest_site_eV": 0.559, "place": "a bridge", "nearest_neighbours_A": "2 Rh at 2.23, 1 Rh at 2.61", "height_over_the_clean_slab's_outermost_atom_A": 1.62, "most_displaced_atom_of_the_slab": "Rh, by 0.22 Å", "adatom's_Bader_charge_e": 0.73, "adatom's_Hirshfeld_moment_muB": 0.0, "change_in_the_work_function_eV": -0.7, "adatom's_rough_share_of_the_motion_along_the_path": 0.84, "atoms_around_the_adatom_A": "W 0.00 0.00 0.00; Rh -1.57 -0.08 -1.58; Rh 1.57 -0.08 -1.58; Rh 0.00 2.18 -1.44; Rh 0.00 -2.39 -1.51; Ir 0.00 -0.88 -3.77; Rh 2.76 2.28 -1.61; Rh -2.77 2.28 -1.61; Rh -2.75 -2.47 -1.62; Rh 2.75 -2.47 -1.62"}, "other site 1": {"energy_over_the_lowest_site_eV": 0.259, "place": "an fcc hollow (above no atom of the second layer)", "nearest_neighbours_A": "3 Rh at 2.28", "height_over_the_clean_slab's_outermost_atom_A": 1.68, "most_displaced_atom_of_the_slab": "Rh, by 0.19 Å", "adatom's_Bader_charge_e": 0.78, "adatom's_Hirshfeld_moment_muB": 0.0, "change_in_the_work_function_eV": -0.71, "atoms_around_the_adatom_A": "W 0.00 0.00 0.00; Rh 1.46 -0.84 -1.54; Rh 0.00 1.68 -1.54; Rh -1.46 -0.84 -1.54; Rh 0.00 -3.18 -1.66; Rh -2.75 1.59 -1.66; Rh 2.75 1.59 -1.66; Ir 1.35 0.78 -3.84; Ir 0.00 -1.56 -3.84; Ir -1.35 0.78 -3.84"}}, "clean_surface": {"work_function_eV": {"r²SCAN+rVV10": 5.22, "PBEsol": 5.27, "RPBE": 4.94}, "top_layer's_d_band_centre_from_the_Fermi_level_eV": {"r²SCAN+rVV10": {"Rh": -1.93}}}, "free_atom": {"moment_muB": {"r²SCAN+rVV10": 6.0, "PBEsol": 6.0, "RPBE": 6.0}, "note": "Each is that method's lowest state, while the real atom has 4 unpaired electrons (by ASE's table)."}, "notes_on_the_results": {"doubts": ["For the lowest site, saddle of the hop and other site 1, the program warned in r²SCAN+rVV10 that it couldn't rule out a lower magnetic state."]}, "run_times": ["r²SCAN+rVV10 relaxation of a bulk metal in the DFT code (1 atoms): 12 s on 8 vCPUs (AMD EPYC).", "r²SCAN+rVV10 relaxation of a clean slab (64 atoms): 1,417 s on 16 vCPUs (AMD EPYC).", "search for sites and paths on the learned potential PET-MAD-S v1.6.0 (65 atoms): 205 s on 8 vCPUs (AMD EPYC).", "r²SCAN+rVV10 single points that steer the search in the DFT code, 2 runs (65 atoms): 24 to 26 s each on one H100.", "search for sites and paths on the learned potential PET-OMAD-S v1.0.0, corrected to the DFT points so far, 2 runs (65 atoms): 73 to 88 s each on 8 vCPUs (Intel Xeon).", "r²SCAN+rVV10 points that settle a minimum, and its search for lower states, in the DFT code, 2 runs (65 atoms): 82 to 99 s each on one H100.", "r²SCAN+rVV10 points that settle a saddle, and its search for lower states, in the DFT code (65 atoms): 81 s on one H100.", "r²SCAN+rVV10 single point of a clean slab, with the search for lower states, in the DFT code (64 atoms): 2,168 s on 16 vCPUs (AMD EPYC).", "r²SCAN+rVV10 states of a free atom in the DFT code (1 atoms): 43 s on 8 vCPUs (AMD EPYC).", "r²SCAN+rVV10 single points for the adatom's vibrations in the DFT code, 2 runs (65 atoms): 26 to 30 s each on one H100.", "PBEsol relaxation of a bulk metal in the DFT code (1 atoms): 8 s on 8 vCPUs (AMD EPYC).", "PBEsol relaxation of a clean slab, 2 runs (64 atoms): 15 to 188 s each on 16 vCPUs (AMD EPYC).", "PBEsol single point of a clean slab, with the search for lower states, in the DFT code (64 atoms): 197 s on 16 vCPUs (AMD EPYC).", "PBEsol states of a free atom in the DFT code (1 atoms): 13 s on 8 vCPUs (AMD EPYC).", "PBEsol points that settle a minimum, and its search for lower states, in the DFT code, 2 runs (65 atoms): 25 s each on one H100.", "PBEsol points that settle a saddle, and its search for lower states, in the DFT code (65 atoms): 29 s on one H100.", "RPBE relaxation of a bulk metal in the DFT code (1 atoms): 9 s on 8 vCPUs (AMD EPYC).", "RPBE relaxation of a clean slab, 2 runs (64 atoms): 16 to 224 s each on 16 vCPUs (AMD EPYC).", "RPBE single point of a clean slab, with the search for lower states, in the DFT code (64 atoms): 403 s on 16 vCPUs (Intel Xeon).", "RPBE states of a free atom in the DFT code (1 atoms): 13 s on 8 vCPUs (AMD EPYC).", "RPBE points that settle a minimum, and its search for lower states, in the DFT code, 2 runs (65 atoms): 37 to 38 s each on one H100.", "RPBE points that settle a saddle, and its search for lower states, in the DFT code (65 atoms): 44 s on one H100."]}